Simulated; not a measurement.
{"formula": "CsScIn2Br6", "space_group": "P2_1/c", "property": "orbital make-up of the electronic states", "method": {"name": "r²SCAN+rVV10, with Löwdin's projections of the states", "program": "our DFT code", "known_error": "In our tests on 61 crystals, our DFT code and VASP agreed within 0.05 eV on a centre and 1 point on a share nine times in ten, but another choice of orbitals often changes a share by 10 to 60% of itself, and typically moves a centre by 0.1 eV, or by 0.3 for an early metal's d and 0.7 for a metal's p."}, "notes": ["Our DFT code projects the states on free atoms' orbitals, made orthogonal by Löwdin's method, and our own script averages over energy, so counts and shares are approximate.", "A shell's centre is the mean energy of the middle 80% of its filled states, over all its element's atoms, and its marks are the means around their 10% and 90% points. Its count includes its share of the bonds, so a formally empty shell has one too.", "Energies are from the valence-band top, and states are counted down to −17 eV. A shell may have gaps between its marks, so its centre is a mean and needn't be a level. Weight in a distant band can pull a mark far out, and the centre too.", "The shares of the highest filled and the lowest empty state are means over any states that are degenerate with them. Those within 0.3 eV can differ, since a flatter band nearby can outweigh that state.", "The rest of the states lies in shells that aren't named, such as most elements' outer s, or in no orbital, as between the atoms. Most metals' empty p shells aren't projected on, so their neighbours' counts and shares take in part of that weight.", "The empty d shell of Cs isn't projected on, so the other atoms' shares take in part of that weight.", "The d shell of Sc is wide enough to take in part of the neighbours' states, so its weight in the filled states can be too high.", "These states are calculated without spin–orbit coupling, which would split Br 4p, Cs 5p and In 5p.", "The remaining notes are on the crystal's structure and ground state.", "The gap of a halide in r²SCAN+rVV10 is typically 25 to 35% too narrow, by our tests."], "structure": {"cell": {"a": 7.202, "b": 9.307, "c": 12.167, "beta": 121.15}, "sites": [["Cs", "2a", 0, 0, 0], ["Sc", "2d", 0.5, 0, 0.5], ["In", "4e", 0.2142, 0.0481, 0.7376], ["Br", "4e", 0.166, 0.1449, 0.4822], ["Br", "4e", 0.2294, 0.7079, 0.8599], ["Br", "4e", 0.4459, 0.1325, 0.2933]], "relaxed_in": "r²SCAN+rVV10", "starting_structure": "a calculated one from the Alexandria database"}, "values": {"filled_shells": {"Cs 5p": {"electrons_per_atom": 6.0, "centre_eV": -8.2, "lower_mark_eV": -8.2, "upper_mark_eV": -8.2}, "Sc 3d": {"electrons_per_atom": 1.5, "centre_eV": null, "lower_mark_eV": null, "upper_mark_eV": -1.6}, "In 5s": {"electrons_per_atom": 1.9, "centre_eV": -2.67, "lower_mark_eV": -5.0, "upper_mark_eV": -0.5}, "In 5p": {"electrons_per_atom": 0.9, "centre_eV": null, "lower_mark_eV": null, "upper_mark_eV": -1.3}, "Br 4p": {"electrons_per_atom": 5.4, "centre_eV": -2.72, "lower_mark_eV": -4.2, "upper_mark_eV": -1.5}}, "shares_within_0.3_eV_of_the_valence_band_top_percent": {"Br 4p": 46, "In 5s": 44, "In 5p": 6, "Sc 3d": 2, "the rest": 1}, "shares_within_0.3_eV_of_the_conduction_band_bottom_percent": {"Sc 3d": 84, "Br 4p": 7, "In 5p": 6, "the rest": 3}, "shares_of_the_highest_filled_state_percent": {"Br 4p": 48, "In 5s": 45, "In 5p": 6, "the rest": 1}, "shares_of_the_lowest_empty_state_percent": {"Sc 3d": 78, "In 5p": 15, "Br 4p": 4, "the rest": 3}}, "ground_state": {"method": "r²SCAN+rVV10", "program": "our DFT code", "energy_above_hull_meV_per_atom": 43, "magnetic_order": "none"}, "notes_on_the_results": {"notes": ["Part of Sc 3d lies far down, among the s bands, which pull its lower mark down to −10.0 eV, and can pull its centre too, which comes out at −3.27 eV, so neither is given as a value.", "Part of In 5p lies far down, among the s bands, which pull its lower mark down to −15.0 eV, and can pull its centre too, which comes out at −4.80 eV, so neither is given as a value.", "The highest energy at which Cs 5p holds most of the states is −8.16 eV, and the next band begins 2.95 eV above that."]}, "run_times": {"this_property": ["Our DFT code, r²SCAN+rVV10 single point with density of states (20 atoms, 36 k-points, 288-point k-mesh for the density of states): 1.8 min on 16 vCPUs (Intel Xeon)."]}}